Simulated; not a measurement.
{"formula": "YSb", "space_group": "Fm-3m", "property": "optical response and colour of a metal", "method": {"name": "r²SCAN+rVV10", "program": "dft", "known_error": "In our tests on 21 metals, its reflectance near 633 nm missed the measured one by 4 percentage points in the median, but by 19 to 28 in copper, TiN and AuAl₂, and in an earlier test by 38 in VN."}, "notes": ["The spectrum is that of independent particles, without local fields or spin–orbit coupling. The free electrons' damping isn't calculated, but taken as 0.1 eV. The transitions between bands are smeared by 0.1 eV, and their lifetimes, which would smooth peaks and dips, are left out.", "A reflectance is a flat surface's at normal incidence, and the colour is that of its mirror reflection in daylight. They and ε are means over polarisations. The film is free-standing and has that mean ε, and the sunlight is AM1.5G. The sphere is far smaller than the wavelength, and a value for a range is a mean over photon energy.", "The lowest plasmon is taken as the first energy at which ε₁ rises through zero with an ε₂ under 2, or under 5 if that zero is sharp. The strongest peak of energy loss can lie far higher. Over 8 eV ε₁ often grazes zero, so the plasmon can be many eV wide, and another zero could have counted. Its energy hasn't been tested against measurement."], "structure": {"cell": {"a": 6.184}, "sites": [["Y", "4a", 0, 0, 0], ["Sb", "4b", 0.5, 0.5, 0.5]], "relaxed_in": "r²SCAN+rVV10", "starting_structure": "a measured one from the Crystallography Open Database"}, "values": {"unscreened_plasma_energy_of_free_electrons_eV": 2.23, "lowest_plasmon_eV": 15.01, "interband_onset_eV": null, "reflectance_percent": {"450 nm": 38, "550 nm": 39, "633 nm": 39, "650 nm": 40}, "permittivity_at_633_nm": {"ε1": 8.3, "ε2": 12}, "interband_ε2": {"0.5 eV": 2.3, "0.75 eV": 0.47, "1 eV": 7.7, "1.25 eV": 16, "1.5 eV": 13, "2 eV": 12, "3 eV": 11, "5 eV": 12}, "colour_CIELAB": {"L*": 69, "a*": 0, "b*": 1, "C*": 1}, "sunlight_absorbed_by_an_opaque_piece_percent": 60, "daylight_through_a_10_nm_film_percent": 35, "absorption_of_a_small_sphere_in_water_um2_per_um3": {"400 to 700 nm": 13, "700 to 1350 nm": 4.4}, "mean_interband_ε2_from_800_to_2500_nm": 8.2}, "ground_state": {"method": "r²SCAN+rVV10", "program": "dft", "energy_above_hull_meV_per_atom": 0, "magnetic_order": "none"}, "notes_on_the_results": {"notes": ["The mean ε₁ first rises through zero at 0.56 eV, but with an ε₂ of 4.3 that is too damped to count as a plasmon. With such a loss a zero counts only if its width is under a fifth of its energy, and this one's is 0.12 eV, which depends on the assumed damping. The lowest zero that is sharp, or has little loss, is the plasmon at 15.01 eV.", "Up to 8 eV, the mean ε₂ of the transitions between bands has local peaks of 15 at 1.3 eV, 12 at 4.9 eV and 9.8 at 7.0 eV. It is already over 1 at 0.3 eV, the lowest energy that is looked at, so no onset is given. But it falls under 1 higher up. Counting only energies below 5 eV, it stays there longest from 0.61 eV, and that stretch ends at 0.82 eV. A clear window, in which it stays under 1 just above the plasmon, is looked for only where the plasmon lies under 5 eV.", "Between 0.5 and 5 eV, a small sphere of it in water absorbs with its most prominent peak at 0.53 eV, where its cross-section for each volume is 10 μm² per μm³ and ε is −1.9 + 5.0i. By 5 eV that cross-section has risen further, to 46. The sphere's plasmon needs ε₁ near −3.5 and a small ε₂."]}, "run_times": {"this_property": ["r²SCAN+rVV10 single point with independent-particle optics (2 atoms, 1,024 k-points, 22 empty bands): 15 s on 4 vCPUs (AMD EPYC)."]}}